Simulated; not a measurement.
{"material": "amorphous SiO₂/largely crystalline HfO₂ with an oxide layer of 50% Al and 50% In", "family": "dipole layers between amorphous silica and largely crystalline hafnia", "design": {"dopant": "Al", "codopant": "In", "share": 50}, "added_cations_1e14_per_cm2": {"Al": 3.63, "In": 3.63}, "method": "Learned potentials made this structure. NEP89 quenched the two films, and PET-MAD relaxed them, and then, with every mass set to 25 u, melted the middle of the stack at 5000 K, held it at 3200 K for 4.5 ps, cooled it to 1400 K in 9 ps and then to 100 K, and relaxed it. r²SCAN at 500 eV (PAW, Γ point, dipole correction) then relaxed it for up to 12 steps, towards 0.12 eV/Å. Atoms tagged 0 stayed where the potentials put them, and those tagged 2 moved as one body. The undoped stacks' and crystalline oxides' values were calculated beforehand in the DFT code, with the same PAW files. A threshold shift is the vacuum step of a blank, which is the same stack with a layer of HfO₂, less this stack's.", "check_against_measurements": "This method missed its check: for six elements, differences between mean shifts were 0.32 V off, where 0.25 was allowed and predicting no change gives 0.44. That supports a large change's direction, and not its size. The other quantities are unchecked. Measured with Al alone, in other stacks: +40 mV for each 10¹⁴/cm² (Suarez-Segovia et al., IEEE Electron Device Letters), and +0.12 V for 0.56 nm of its oxide (Zheng et al., IEEE Transactions on Electron Devices, 2022). No measured shift was compared for In.", "limits": "There is no silicon channel, gate metal or fixed charge, and the layer was put at the interface by hand. The potentials have no explicit long-range electrostatics. PET-MAD's energies favour large dipoles more than r²SCAN's do, so it probably exaggerates differences between layers. The slab's free faces can set its gap. The melt's height is fixed by an assumed volume for each oxide, which the added thickness mostly repeats.", "note": "This is one small glass. Its step scatters from glass to glass by 0.6 to 1.2 V, depending on the layer, so only the mean of many is a prediction. A state's shares are as the DFT code divides it among the atoms, and another division would give other shares.", "zero_of_the_shifts": "The blank only adds HfO₂ to HfO₂, which should shift nothing, yet its vacuum step lies 0.26 ± 0.05 V from that of the stack with no layer, for an unknown cause. So the zero of these shifts is unsure by about that much, and those from the blank were mostly more negative than the measured ones.", "threshold_shift_of_all_cells_V": {"mean": 0.037, "standard_error": 0.075, "cells": 128, "mean_from_the_stack_with_no_layer": 0.302}, "r2SCAN": {"vacuum_step_hafnia_less_silica_eV": -1.409, "slab_gap_eV": 3.432, "highest_filled_state_shares": {"Si": 0.0, "O": 0.94, "Hf": 0.06, "In": 0.0, "Al": 0.0}, "lowest_empty_state_shares": {"Si": 0.03, "O": 0.54, "Hf": 0.08, "In": 0.33, "Al": 0.02}, "threshold_shift_V": -0.197, "largest_force_left_eV_per_angstrom": 0.117, "dopants": {"Al": {"effective_coordination_number": 4.16, "oxygen_bond_angstrom": 1.796, "share_of_its_oxygens_on_Si": 0.53, "share_of_its_oxygens_on_Hf": 0.53}, "In": {"effective_coordination_number": 4.14, "oxygen_bond_angstrom": 2.08, "share_of_its_oxygens_on_Si": 0.71, "share_of_its_oxygens_on_Hf": 0.41}}, "Si_O_Si_bridges": 39, "oxygens_on_one_Si": 18, "O_O_bonds": 0}, "structure_from_the_learned_potentials": {"cell_angstrom": [10.5, 10.5, 29.0], "elements": "Si Si O O Si O O Si O Si Si Si O O O O Si Si O O O O Si O O O O O Si O Si O O O O O Si O Si O Si O O O O O O O O O Si O Si Si Si Si O Si O O O O O Si Si O O O O O O Si O Hf O Hf O O O O O O O O O Hf O Hf Hf O O O O O O Hf Hf O Hf Hf O O O O O O Hf Hf O Hf Hf Hf O O Hf O Hf O O Hf O Hf O O Hf Hf O Hf O O O O O O Hf O O O O Hf O Hf O O In O In O O Al O In O Al Al O O O O O O Al O In", "tags": "01100001000110100010110101011010010101101011100000010111000111101101010122212111112121121221121211112112222111212221222222221211222111221122111111111111111111111111", "positions_angstrom": [[4.136, 7.156, 6.496], [7.065, 0.285, 11.195], [7.212, 1.634, 10.307], [8.192, 3.64, 8.815], [0.783, 10.255, 6.148], [3.46, 0.611, 9.181], [5.888, 6.121, 8.715], [3.761, 6.554, 11.752], [10.328, 5.417, 8.093], [1.398, 2.364, 6.642], [1.23, 7.497, 6.068], [4.973, 7.854, 14.131], [7.303, 0.566, 12.803], [1.045, 3.868, 6.218], [4.06, 2.503, 10.706], [9.166, 0.664, 9.014], [3.33, 0.616, 7.573], [4.938, 7.411, 9.112], [4.471, 6.626, 13.202], [4.761, 0.127, 7.034], [3.116, 1.644, 14.629], [5.216, 2.846, 13.434], [5.347, 4.935, 7.693], [2.989, 0.582, 11.935], [4.253, 4.158, 8.602], [9.285, 10.307, 15.174], [7.31, 9.97, 7.25], [0.855, 6.29, 10.277], [9.74, 9.12, 10.437], [4.71, 5.647, 6.377], [7.552, 3.239, 10.3], [0.608, 2.029, 8.023], [0.932, 1.259, 5.513], [0.472, 10.207, 10.094], [3.703, 7.352, 8.055], [3.771, 5.079, 11.082], [5.804, 9.42, 7.318], [6.135, 4.033, 10.409], [0.186, 6.156, 14.529], [8.168, 1.87, 6.868], [0.148, 1.207, 9.407], [9.794, 10.191, 6.745], [10.12, 3.968, 20.03], [5.424, 0.057, 11.004], [2.329, 7.242, 12.069], [0.265, 6.257, 5.624], [1.03, 7.616, 7.697], [5.348, 8.243, 6.25], [2.071, 10.156, 7.167], [5.714, 8.797, 8.822], [7.937, 3.423, 7.241], [0.379, 2.323, 10.517], [8.584, 0.428, 7.492], [4.048, 0.881, 10.68], [4.544, 3.956, 10.206], [0.772, 6.973, 11.758], [6.418, 3.913, 7.064], [10.377, 4.962, 6.531], [2.784, 7.264, 5.64], [4.513, 7.483, 10.654], [10.367, 8.325, 11.738], [8.259, 3.5, 11.736], [1.651, 6.012, 15.159], [0.256, 6.779, 8.862], [3.786, 3.149, 14.103], [0.293, 1.15, 13.44], [2.973, 2.084, 6.944], [9.63, 7.929, 9.308], [0.846, 8.879, 5.297], [0.175, 6.001, 12.913], [8.918, 4.305, 6.286], [0.332, 0.279, 14.772], [3.652, 0.328, 23.639], [10.272, 7.326, 22.175], [6.138, 2.076, 21.875], [8.815, 5.492, 19.628], [6.136, 5.575, 21.882], [2.342, 7.241, 19.997], [4.542, 2.42, 17.946], [2.468, 5.877, 17.736], [10.182, 5.609, 17.967], [7.308, 7.86, 16.196], [0.887, 9.074, 21.883], [1.769, 3.44, 16.667], [0.885, 5.577, 21.888], [8.943, 6.885, 16.648], [7.581, 4.985, 16.989], [2.359, 2.077, 23.267], [8.481, 1.074, 16.773], [8.901, 3.825, 23.644], [8.862, 2.081, 21.679], [7.729, 7.126, 18.716], [8.15, 2.594, 15.155], [3.615, 2.083, 21.683], [6.648, 0.283, 15.92], [10.272, 3.826, 22.172], [3.429, 2.259, 19.611], [2.334, 8.705, 17.952], [0.66, 3.344, 18.433], [5.489, 0.58, 17.554], [6.137, 9.075, 21.88], [9.601, 5.137, 15.266], [3.918, 4.174, 15.35], [3.613, 9.074, 21.686], [3.65, 3.825, 23.641], [8.859, 5.575, 21.687], [2.358, 5.575, 23.272], [3.651, 8.886, 19.559], [4.785, 3.867, 20.009], [9.078, 9.175, 19.452], [2.358, 9.074, 23.27], [1.026, 7.181, 18.498], [8.901, 0.328, 23.634], [8.899, 7.326, 23.645], [7.607, 9.074, 23.268], [9.997, 8.33, 17.726], [10.275, 0.326, 22.166], [6.46, 3.824, 23.693], [3.61, 5.575, 21.685], [7.609, 2.077, 23.264], [3.65, 7.325, 23.64], [5.025, 0.326, 22.169], [6.462, 0.328, 23.693], [1.21, 3.824, 23.699], [3.585, 5.585, 19.528], [7.607, 5.574, 23.27], [6.947, 2.094, 17.666], [6.159, 3.865, 18.246], [1.212, 0.327, 23.693], [1.209, 7.328, 23.703], [6.459, 7.326, 23.696], [10.004, 7.532, 15.07], [9.485, 2.83, 17.353], [1.851, 1.687, 18.48], [5.021, 3.825, 22.168], [8.861, 9.072, 21.685], [10.23, 0.044, 20.015], [10.087, 7.298, 20.063], [0.887, 2.078, 21.88], [5.022, 7.324, 22.169], [7.937, 10.289, 18.227], [6.01, 7.332, 17.618], [4.88, 7.331, 19.936], [2.275, 3.986, 19.596], [1.408, 2.323, 12.204], [8.206, 9.645, 10.84], [3.058, 8.966, 16.05], [4.409, 0.353, 19.802], [6.459, 8.128, 13.616], [2.309, 1.673, 16.561], [5.046, 5.582, 17.985], [7.502, 9.592, 14.416], [4.099, 9.273, 14.033], [8.721, 3.913, 16.144], [2.578, 4.938, 16.173], [0.702, 0.977, 16.18], [3.617, 0.38, 16.744], [1.65, 9.756, 14.532], [2.59, 3.644, 13.106], [5.126, 9.066, 18.039], [7.347, 4.246, 19.684], [3.028, 0.105, 13.643], [4.644, 7.544, 15.743], [7.231, 2.644, 13.318]]}, "structure_after_r2SCAN": {"cell_angstrom": [10.5, 10.5, 29.0], "elements": "Si Si O O Si O O Si O Si Si Si O O O O Si Si O O O O Si O O O O O Si O Si O O O O O Si O Si O Si O O O O O O O O O Si O Si Si Si Si O Si O O O O O Si Si O O O O O O Si O Hf O Hf O O O O O O O O O Hf O Hf Hf O O O O O O Hf Hf O Hf Hf O O O O O O Hf Hf O Hf Hf Hf O O Hf O Hf O O Hf O Hf O O Hf Hf O Hf O O O O O O Hf O O O O Hf O Hf O O In O In O O Al O In O Al Al O O O O O O Al O In", "tags": "01100001000110100010110101011010010101101011100000010111000111101101010122212111112121121221121211112112222111212221222222221211222111221122111111111111111111111111", "positions_angstrom": [[4.136, 7.156, 6.496], [7.151, 0.271, 11.185], [7.278, 1.65, 10.344], [8.192, 3.64, 8.815], [0.783, 10.255, 6.148], [3.46, 0.611, 9.181], [5.888, 6.121, 8.715], [3.844, 6.544, 11.739], [10.328, 5.417, 8.093], [1.398, 2.364, 6.642], [1.23, 7.497, 6.068], [5.277, 7.792, 13.994], [7.45, 0.512, 12.781], [1.045, 3.868, 6.218], [4.094, 2.49, 10.674], [9.166, 0.664, 9.014], [3.33, 0.616, 7.573], [4.938, 7.411, 9.112], [4.64, 6.58, 13.133], [4.761, 0.127, 7.034], [3.395, 1.555, 14.542], [5.424, 2.689, 13.248], [5.347, 4.935, 7.693], [3.112, 0.52, 11.876], [4.253, 4.158, 8.602], [9.604, 10.165, 15.057], [7.31, 9.97, 7.25], [0.987, 6.332, 10.215], [9.786, 9.084, 10.426], [4.71, 5.647, 6.377], [7.594, 3.26, 10.305], [0.608, 2.029, 8.023], [0.932, 1.259, 5.513], [0.495, 10.169, 10.041], [3.703, 7.352, 8.055], [3.798, 5.079, 11.06], [5.804, 9.42, 7.318], [6.164, 4.029, 10.403], [0.551, 6.063, 14.387], [8.168, 1.87, 6.868], [0.158, 1.188, 9.399], [9.794, 10.191, 6.745], [10.562, 3.899, 19.851], [5.518, 0.048, 10.957], [2.443, 7.289, 12.061], [0.265, 6.257, 5.624], [1.03, 7.616, 7.697], [5.348, 8.243, 6.25], [2.071, 10.156, 7.167], [5.714, 8.797, 8.822], [7.937, 3.423, 7.241], [0.434, 2.271, 10.529], [8.584, 0.428, 7.492], [4.143, 0.866, 10.633], [4.578, 3.951, 10.198], [0.905, 6.98, 11.7], [6.418, 3.913, 7.064], [10.377, 4.962, 6.531], [2.784, 7.264, 5.64], [4.569, 7.496, 10.657], [10.44, 8.291, 11.722], [8.361, 3.557, 11.691], [2.034, 5.945, 14.975], [0.256, 6.779, 8.862], [4.047, 3.05, 13.986], [0.552, 1.076, 13.376], [2.973, 2.084, 6.944], [9.62, 7.882, 9.323], [0.846, 8.879, 5.297], [0.402, 5.892, 12.786], [8.918, 4.305, 6.286], [0.636, 0.16, 14.671], [4.143, 0.251, 23.437], [10.763, 7.249, 21.973], [6.629, 2.0, 21.673], [9.248, 5.408, 19.45], [6.627, 5.498, 21.68], [2.81, 7.152, 19.819], [4.935, 2.378, 17.741], [2.884, 5.779, 17.546], [10.618, 5.514, 17.795], [7.704, 7.761, 16.003], [1.378, 8.997, 21.681], [2.138, 3.355, 16.453], [1.376, 5.5, 21.686], [9.346, 6.805, 16.492], [7.986, 4.889, 16.821], [2.85, 2.0, 23.065], [8.891, 0.992, 16.638], [9.392, 3.748, 23.442], [9.352, 2.005, 21.478], [8.177, 7.037, 18.504], [8.493, 2.506, 15.037], [4.105, 2.006, 21.481], [7.018, 0.215, 15.783], [10.763, 3.749, 21.97], [3.854, 2.192, 19.413], [2.739, 8.636, 17.815], [1.08, 3.309, 18.243], [5.865, 0.518, 17.399], [6.628, 8.998, 21.678], [10.014, 5.038, 15.151], [4.308, 4.095, 15.194], [4.104, 8.997, 21.484], [4.141, 3.749, 23.44], [9.35, 5.498, 21.485], [2.849, 5.498, 23.07], [4.1, 8.812, 19.373], [5.235, 3.785, 19.815], [9.551, 9.098, 19.267], [2.849, 8.998, 23.068], [1.468, 7.087, 18.33], [9.392, 0.252, 23.432], [9.39, 7.249, 23.443], [8.098, 8.997, 23.066], [10.451, 8.234, 17.54], [10.766, 0.249, 21.965], [6.95, 3.748, 23.491], [4.1, 5.498, 21.483], [8.1, 2.0, 23.062], [4.14, 7.248, 23.438], [5.516, 0.25, 21.967], [6.953, 0.251, 23.491], [1.7, 3.747, 23.497], [4.034, 5.501, 19.334], [8.098, 5.498, 23.068], [7.359, 1.983, 17.568], [6.592, 3.777, 18.074], [1.703, 0.25, 23.491], [1.7, 7.251, 23.501], [6.95, 7.25, 23.494], [10.382, 7.447, 14.908], [9.89, 2.755, 17.199], [2.25, 1.634, 18.307], [5.512, 3.749, 21.966], [9.352, 8.995, 21.483], [10.722, -0.049, 19.808], [10.543, 7.213, 19.875], [1.378, 2.001, 21.678], [5.513, 7.247, 21.967], [8.373, 10.179, 18.074], [6.416, 7.253, 17.453], [5.352, 7.256, 19.719], [2.717, 3.921, 19.411], [1.608, 2.276, 12.122], [8.266, 9.616, 10.813], [3.407, 8.897, 15.91], [4.862, 0.29, 19.594], [6.751, 8.023, 13.436], [2.645, 1.57, 16.408], [5.474, 5.497, 17.793], [7.8, 9.456, 14.313], [4.43, 9.229, 13.899], [9.122, 3.818, 15.99], [2.953, 4.858, 15.981], [1.01, 0.857, 16.083], [3.976, 0.296, 16.616], [1.96, 9.66, 14.422], [2.79, 3.562, 13.083], [5.55, 8.994, 17.858], [7.786, 4.166, 19.508], [3.306, 0.028, 13.545], [5.016, 7.494, 15.615], [7.452, 2.589, 13.27]]}, "run_times": ["melt and quench of 2 cells with the learned potential PET-MAD, 64 runs (164 atoms): 1,983 to 5,738 s each on 4 vCPUs (AMD EPYC, Intel Xeon).", "r²SCAN relaxation, 128 runs (164 atoms): 97 to 1,461 s each on 16 vCPUs (AMD EPYC, Intel Xeon).", "HSE06 single point, 4 runs (164 atoms): 412 to 609 s each on 16 vCPUs (AMD EPYC)."]}